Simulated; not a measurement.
{"material": "amorphous Ho₀.₉Hf₀.₁O₁.₅₅ on GaN", "family": "amorphous insulators on GaN and silicon carbide", "design": {"channel": "GaN", "host": "Ho", "guest": "Hf", "share": 0.1, "nitrogen": 0}, "what": "one periodic stack of amorphous Ho₀.₉Hf₀.₁O₁.₅₅ and GaN(0001), with two interfaces", "formula": "Ga120Hf4Ho36H18N120O71", "method": "Quenched from the melt with the learned potential PET-MAD, and partly relaxed in r²SCAN (our DFT code) with the channel's inner planes held. The barriers use this stack's line-up, HSE06 edges for the channel, and dielectric-dependent PBE0 edges for the vibrating glass. The channel is two mirrored halves, whose backs are capped with hydrogen and face each other across a gap.", "check_against_measurements": {"summary": "Barriers for holes were compared with 18 photoemission values from three groups, mostly of simple oxides on GaN. A change of insulator within one group's values was 0.63 eV off, against 1.03 eV for predicting no change, but among the metal oxides alone it was hardly better than predicting no change. Barriers for electrons failed the same check (1.6 eV off, no better than no change), and oxynitrides, the interface's own dipole and the other properties are unchecked.", "properties": {"barrier for holes": {"bar": "missed, with an error in a change of 0.63 eV, where 0.5 was allowed and predicting no change gives 1.03", "least_change_taken_as_resolved": "0.65 eV"}}, "failed": {"barrier for electrons": "an error in a change of 1.63 eV, against a bar of 0.50 and 1.60 for predicting no change"}}, "known_limit": "Against 12 measured cases on GaN and SiC, ten of this method's conduction edges were within about 0.8 eV, as often high as low. MgO's was about 3 eV too low, and that of an oxide of Al and Ti 1.5 eV too high. So a change in the barrier for electrons between insulators was no better than predicting none. Where our DFT code holds a lanthanide's 4f shell in the core, it uses pslibrary's PAW files with an added f projector. That projector was set by agreement with VASP, so a repeat in VASP isn't wholly independent.", "caveats": ["The learned potential treated Ho as Y. DFT has Ho with its 4f shell in the core, so the edges leave out any 4f levels.", "By our own rule, a cell is partly crystallised if its cations' strongest Bragg peak is over half a perfect crystal's. Glassy ones have 0.15 to 0.4 of it, and some lie between.", "The hybrid's gaps of these glasses can miss those of real films by about 2 eV either way. Silica's is 9.9 eV against a measured 8.9 (Afanas'ev and Stesmans, 2000), and MgO's barriers on GaN are 2.3 eV for holes and 0.1 for electrons, against a measured 1.2 and 2.8 (Supardan and colleagues, 2019)."], "quench_ps": 13.8, "partly_crystallised": false, "strongest_bragg_peak_of_the_cations": 0.344, "barriers_ev": {"electrons": 1.19, "holes": 1.224}, "r2scan_gap_at_one_k_point_ev": 2.423, "largest_force_left_ev_angstrom": 0.186, "structure_from_learned_potential": {"lattice_angstrom": [[9.567, 5.524, 0.0], [-9.567, 5.524, 0.0], [0.0, 0.0, 46.367]], "sites_fractional": [["Ga", 0.0013, 0.5052, 0.6072], ["Ga", 0.1733, 0.83, 0.6063], ["Ga", 0.9995, 0.9965, 0.6058], ["Ga", 0.1675, 0.3335, 0.597], ["Ga", 0.3387, 0.666, 0.6073], ["Ga", 0.3308, 0.1598, 0.6048], ["Ga", 0.4986, 0.4938, 0.6046], ["Ga", 0.664, 0.8323, 0.6037], ["Ga", 0.5045, 0.0018, 0.6078], ["Ga", 0.6743, 0.3358, 0.6053], ["Ga", 0.833, 0.6696, 0.6055], ["Ga", 0.8393, 0.1694, 0.6046], ["N", 0.1703, 0.6635, 0.5923], ["N", 0.3363, 0.9978, 0.5914], ["N", 0.1655, 0.1645, 0.5911], ["N", 0.3354, 0.4997, 0.5906], ["N", 0.4991, 0.8343, 0.5911], ["N", 0.5007, 0.3273, 0.5917], ["N", 0.664, 0.6637, 0.591], ["N", 0.8353, 0.9994, 0.5911], ["N", 0.6713, 0.1677, 0.5921], ["N", 0.8367, 0.5037, 0.5912], ["N", 0.0051, 0.833, 0.592], ["N", 0.003, 0.3398, 0.5908], ["Ga", 0.1672, 0.6661, 0.55], ["Ga", 0.334, 0.9988, 0.5496], ["Ga", 0.1665, 0.1643, 0.5483], ["Ga", 0.3357, 0.5027, 0.5483], ["Ga", 0.4995, 0.834, 0.5495], ["Ga", 0.5004, 0.3323, 0.5494], ["Ga", 0.6668, 0.6665, 0.5491], ["Ga", 0.8336, 0.9997, 0.5492], ["Ga", 0.6662, 0.1661, 0.5497], ["Ga", 0.8339, 0.5007, 0.5494], ["Ga", 0.001, 0.8328, 0.5497], ["Ga", 0.9984, 0.3347, 0.5483], ["N", 0.0, 0.5, 0.5353], ["N", 0.1667, 0.8333, 0.5353], ["N", 0.0, 0.0, 0.5353], ["N", 0.1667, 0.3333, 0.5353], ["N", 0.3333, 0.6667, 0.5353], ["N", 0.3333, 0.1667, 0.5353], ["N", 0.5, 0.5, 0.5353], ["N", 0.6667, 0.8333, 0.5353], ["N", 0.5, 0.0, 0.5353], ["N", 0.6667, 0.3333, 0.5353], ["N", 0.8333, 0.6667, 0.5353], ["N", 0.8333, 0.1667, 0.5353], ["Ga", 0.0, 0.5, 0.4931], ["Ga", 0.1667, 0.8333, 0.4931], ["Ga", 0.0, 0.0, 0.4931], ["Ga", 0.1667, 0.3333, 0.4931], ["Ga", 0.3333, 0.6667, 0.4931], ["Ga", 0.3333, 0.1667, 0.4931], ["Ga", 0.5, 0.5, 0.4931], ["Ga", 0.6667, 0.8333, 0.4931], ["Ga", 0.5, 0.0, 0.4931], ["Ga", 0.6667, 0.3333, 0.4931], ["Ga", 0.8333, 0.6667, 0.4931], ["Ga", 0.8333, 0.1667, 0.4931], ["N", 0.1667, 0.6667, 0.4793], ["N", 0.3333, 1.0, 0.4793], ["N", 0.1667, 0.1667, 0.4793], ["N", 0.3333, 0.5, 0.4793], ["N", 0.5, 0.8333, 0.4793], ["N", 0.5, 0.3333, 0.4793], ["N", 0.6667, 0.6667, 0.4793], ["N", 0.8333, 1.0, 0.4793], ["N", 0.6667, 0.1667, 0.4793], ["N", 0.8333, 0.5, 0.4793], ["N", 0.0, 0.8333, 0.4793], ["N", 1.0, 0.3333, 0.4793], ["Ga", 0.1667, 0.6667, 0.4371], ["Ga", 0.3333, 1.0, 0.4371], ["Ga", 0.1667, 0.1667, 0.4371], ["Ga", 0.3333, 0.5, 0.4371], ["Ga", 0.5, 0.8333, 0.4371], ["Ga", 0.5, 0.3333, 0.4371], ["Ga", 0.6667, 0.6667, 0.4371], ["Ga", 0.8333, 1.0, 0.4371], ["Ga", 0.6667, 0.1667, 0.4371], ["Ga", 0.8333, 0.5, 0.4371], ["Ga", 0.0, 0.8333, 0.4371], ["Ga", 1.0, 0.3333, 0.4371], ["N", 0.0, 0.5, 0.4233], ["N", 0.1667, 0.8333, 0.4233], ["N", 0.0, 0.0, 0.4233], ["N", 0.1667, 0.3333, 0.4233], ["N", 0.3333, 0.6667, 0.4233], ["N", 0.3333, 0.1667, 0.4233], ["N", 0.5, 0.5, 0.4233], ["N", 0.6667, 0.8333, 0.4233], ["N", 0.5, 0.0, 0.4233], ["N", 0.6667, 0.3333, 0.4233], ["N", 0.8333, 0.6667, 0.4233], ["N", 0.8333, 0.1667, 0.4233], ["Ga", 0.0, 0.5, 0.3811], ["Ga", 0.1667, 0.8333, 0.3811], ["Ga", 0.0, 0.0, 0.3811], ["Ga", 0.1667, 0.3333, 0.3811], ["Ga", 0.3333, 0.6667, 0.3811], ["Ga", 0.3333, 0.1667, 0.3811], ["Ga", 0.5, 0.5, 0.3811], ["Ga", 0.6667, 0.8333, 0.3811], ["Ga", 0.5, 0.0, 0.3811], ["Ga", 0.6667, 0.3333, 0.3811], ["Ga", 0.8333, 0.6667, 0.3811], ["Ga", 0.8333, 0.1667, 0.3811], ["N", 0.1667, 0.6667, 0.3673], ["N", 0.3333, 1.0, 0.3673], ["N", 0.1667, 0.1667, 0.3673], ["N", 0.3333, 0.5, 0.3673], ["N", 0.5, 0.8333, 0.3673], ["N", 0.5, 0.3333, 0.3673], ["N", 0.6667, 0.6667, 0.3673], ["N", 0.8333, 1.0, 0.3673], ["N", 0.6667, 0.1667, 0.3673], ["N", 0.8333, 0.5, 0.3673], ["N", 0.0, 0.8333, 0.3673], ["N", 1.0, 0.3333, 0.3673], ["H", 0.3333, 1.0, 0.3453], ["H", 0.1667, 0.1667, 0.3453], ["H", 0.3333, 0.5, 0.3453], ["H", 0.5, 0.8333, 0.3453], ["H", 0.6667, 0.6667, 0.3453], ["H", 0.6667, 0.1667, 0.3453], ["H", 0.8333, 0.5, 0.3453], ["H", 0.0, 0.8333, 0.3453], ["H", 1.0, 0.3333, 0.3453], ["Ga", 0.001, 0.5041, 0.0006], ["Ga", 0.1738, 0.8375, 0.9996], ["Ga", 0.9992, 0.993, 0.9979], ["Ga", 0.1742, 0.3463, 0.9963], ["Ga", 0.3345, 0.6672, 0.9999], ["Ga", 0.3363, 0.1714, 0.0072], ["Ga", 0.5029, 0.4937, 0.9991], ["Ga", 0.6651, 0.839, 0.0001], ["Ga", 0.5056, 0.0076, 0.9991], ["Ga", 0.6727, 0.3346, 0.9983], ["Ga", 0.8318, 0.6661, 0.0022], ["Ga", 0.8485, 0.1715, 0.0004], ["N", 0.169, 0.6695, 0.014], ["N", 0.3394, 0.0056, 0.0148], ["N", 0.166, 0.1707, 0.0108], ["N", 0.3389, 0.5018, 0.0132], ["N", 0.4976, 0.8374, 0.0136], ["N", 0.5075, 0.3318, 0.0156], ["N", 0.6625, 0.6678, 0.0136], ["N", 0.8387, 0.9995, 0.0142], ["N", 0.6764, 0.1695, 0.0129], ["N", 0.8334, 0.4993, 0.0146], ["N", 0.0044, 0.8331, 0.0138], ["N", 0.0102, 0.3417, 0.0138], ["Ga", 0.1669, 0.6668, 0.0559], ["Ga", 0.3344, 0.999, 0.0569], ["Ga", 0.1641, 0.1674, 0.0557], ["Ga", 0.3338, 0.5, 0.0553], ["Ga", 0.4996, 0.8337, 0.0557], ["Ga", 0.5031, 0.335, 0.0572], ["Ga", 0.6654, 0.6669, 0.0557], ["Ga", 0.8338, 0.9996, 0.0558], ["Ga", 0.6681, 0.1673, 0.0552], ["Ga", 0.8332, 0.4993, 0.0562], ["Ga", 0.0009, 0.8336, 0.0558], ["Ga", 0.0017, 0.3348, 0.0557], ["N", 0.0, 0.5, 0.0698], ["N", 0.1667, 0.8333, 0.0698], ["N", 0.0, 0.0, 0.0698], ["N", 0.1667, 0.3333, 0.0698], ["N", 0.3333, 0.6667, 0.0698], ["N", 0.3333, 0.1667, 0.0698], ["N", 0.5, 0.5, 0.0698], ["N", 0.6667, 0.8333, 0.0698], ["N", 0.5, 0.0, 0.0698], ["N", 0.6667, 0.3333, 0.0698], ["N", 0.8333, 0.6667, 0.0698], ["N", 0.8333, 0.1667, 0.0698], ["Ga", 0.0, 0.5, 0.112], ["Ga", 0.1667, 0.8333, 0.112], ["Ga", 0.0, 0.0, 0.112], ["Ga", 0.1667, 0.3333, 0.112], ["Ga", 0.3333, 0.6667, 0.112], ["Ga", 0.3333, 0.1667, 0.112], ["Ga", 0.5, 0.5, 0.112], ["Ga", 0.6667, 0.8333, 0.112], ["Ga", 0.5, 0.0, 0.112], ["Ga", 0.6667, 0.3333, 0.112], ["Ga", 0.8333, 0.6667, 0.112], ["Ga", 0.8333, 0.1667, 0.112], ["N", 0.1667, 0.6667, 0.1258], ["N", 0.3333, 1.0, 0.1258], ["N", 0.1667, 0.1667, 0.1258], ["N", 0.3333, 0.5, 0.1258], ["N", 0.5, 0.8333, 0.1258], ["N", 0.5, 0.3333, 0.1258], ["N", 0.6667, 0.6667, 0.1258], ["N", 0.8333, 1.0, 0.1258], ["N", 0.6667, 0.1667, 0.1258], ["N", 0.8333, 0.5, 0.1258], ["N", 0.0, 0.8333, 0.1258], ["N", 1.0, 0.3333, 0.1258], ["Ga", 0.1667, 0.6667, 0.168], ["Ga", 0.3333, 1.0, 0.168], ["Ga", 0.1667, 0.1667, 0.168], ["Ga", 0.3333, 0.5, 0.168], ["Ga", 0.5, 0.8333, 0.168], ["Ga", 0.5, 0.3333, 0.168], ["Ga", 0.6667, 0.6667, 0.168], ["Ga", 0.8333, 1.0, 0.168], ["Ga", 0.6667, 0.1667, 0.168], ["Ga", 0.8333, 0.5, 0.168], ["Ga", 0.0, 0.8333, 0.168], ["Ga", 1.0, 0.3333, 0.168], ["N", 0.0, 0.5, 0.1818], ["N", 0.1667, 0.8333, 0.1818], ["N", 0.0, 0.0, 0.1818], ["N", 0.1667, 0.3333, 0.1818], ["N", 0.3333, 0.6667, 0.1818], ["N", 0.3333, 0.1667, 0.1818], ["N", 0.5, 0.5, 0.1818], ["N", 0.6667, 0.8333, 0.1818], ["N", 0.5, 0.0, 0.1818], ["N", 0.6667, 0.3333, 0.1818], ["N", 0.8333, 0.6667, 0.1818], ["N", 0.8333, 0.1667, 0.1818], ["Ga", 0.0, 0.5, 0.2241], ["Ga", 0.1667, 0.8333, 0.2241], ["Ga", 0.0, 0.0, 0.2241], ["Ga", 0.1667, 0.3333, 0.2241], ["Ga", 0.3333, 0.6667, 0.2241], ["Ga", 0.3333, 0.1667, 0.2241], ["Ga", 0.5, 0.5, 0.2241], ["Ga", 0.6667, 0.8333, 0.2241], ["Ga", 0.5, 0.0, 0.2241], ["Ga", 0.6667, 0.3333, 0.2241], ["Ga", 0.8333, 0.6667, 0.2241], ["Ga", 0.8333, 0.1667, 0.2241], ["N", 0.1667, 0.6667, 0.2379], ["N", 0.3333, 1.0, 0.2379], ["N", 0.1667, 0.1667, 0.2379], ["N", 0.3333, 0.5, 0.2379], ["N", 0.5, 0.8333, 0.2379], ["N", 0.5, 0.3333, 0.2379], ["N", 0.6667, 0.6667, 0.2379], ["N", 0.8333, 1.0, 0.2379], ["N", 0.6667, 0.1667, 0.2379], ["N", 0.8333, 0.5, 0.2379], ["N", 0.0, 0.8333, 0.2379], ["N", 1.0, 0.3333, 0.2379], ["H", 0.3333, 1.0, 0.2599], ["H", 0.1667, 0.1667, 0.2599], ["H", 0.3333, 0.5, 0.2599], ["H", 0.5, 0.8333, 0.2599], ["H", 0.6667, 0.6667, 0.2599], ["H", 0.6667, 0.1667, 0.2599], ["H", 0.8333, 0.5, 0.2599], ["H", 0.0, 0.8333, 0.2599], ["H", 1.0, 0.3333, 0.2599], ["O", 0.7719, 0.8229, 0.8592], ["O", 0.5321, 0.2062, 0.8468], ["Ho", 0.5454, 0.0351, 0.8713], ["O", 0.5413, 0.9629, 0.7328], ["Ho", 0.7158, 0.0718, 0.9357], ["O", 0.2258, 0.8762, 0.9622], ["Ho", 0.2817, 0.0872, 0.7373], ["Ho", 0.3508, 0.3207, 0.7924], ["Ho", 0.4718, 0.1108, 0.802], ["O", 0.4736, 0.4656, 0.6437], ["O", 0.6667, 0.2015, 0.9044], ["Hf", 0.8296, 0.5303, 0.6698], ["O", 0.0095, 0.3953, 0.8398], ["O", 0.6628, 0.8339, 0.6432], ["O", 0.1945, 0.8241, 0.6461], ["Ho", 0.6249, 0.8116, 0.7428], ["Ho", 0.7232, 0.9762, 0.8112], ["O", 0.1625, 0.1604, 0.7671], ["O", 0.8052, 0.6509, 0.9636], ["Ho", 0.4596, 0.6397, 0.8081], ["O", 0.5537, 0.8976, 0.9043], ["Ho", 0.9581, 0.5199, 0.7388], ["O", 0.4659, 0.2342, 0.7675], ["O", 0.0084, 0.3898, 0.9027], ["O", 0.9981, 0.967, 0.9581], ["O", 0.1455, 0.2356, 0.8795], ["Ho", 0.482, 0.1985, 0.9324], ["O", 0.0002, 0.9889, 0.6455], ["O", 0.6888, 0.3566, 0.6453], ["O", 0.5685, 0.4893, 0.8104], ["Ho", 0.7778, 0.6481, 0.7884], ["O", 0.9935, 0.5112, 0.9606], ["O", 0.9809, 0.5034, 0.6473], ["O", 0.3186, 0.6542, 0.9603], ["Ho", 0.2958, 0.5281, 0.7308], ["O", 0.3072, 0.5655, 0.9031], ["O", 0.1834, 0.6456, 0.7343], ["O", 0.9786, 0.8294, 0.7622], ["O", 0.7667, 0.1096, 0.8546], ["Hf", 0.3405, 0.8374, 0.7453], ["O", 0.8186, 0.6692, 0.6449], ["O", 0.3611, 0.0054, 0.8998], ["O", 0.6616, 0.8704, 0.9612], ["O", 0.4552, 0.6932, 0.7049], ["O", 0.2791, 0.1278, 0.8222], ["Ho", 0.0771, 0.9701, 0.8003], ["Ho", 0.7841, 0.8022, 0.936], ["O", 0.1603, 0.7023, 0.9164], ["Ho", 0.2023, 0.4405, 0.864], ["O", 0.1434, 0.3522, 0.7058], ["Ho", 0.5826, 0.428, 0.7366], ["Ho", 0.017, 0.1626, 0.7327], ["O", 0.7748, 0.4716, 0.7627], ["O", 0.6646, 0.1177, 0.7906], ["O", 0.2467, 0.1399, 0.9271], ["Ho", 0.8416, 0.3303, 0.8709], ["Ho", 0.5737, 0.6525, 0.6702], ["O", 0.6765, 0.3344, 0.9584], ["Ho", 0.9092, 0.7361, 0.8649], ["Hf", 0.1434, 0.5261, 0.9324], ["O", 0.6675, 0.7751, 0.7915], ["Ho", 0.9791, 0.3396, 0.6766], ["O", 0.1867, 0.3742, 0.9551], ["Ho", 0.2822, 0.1349, 0.8736], ["Ho", 0.4126, 0.4615, 0.9247], ["O", 0.2974, 0.9453, 0.7735], ["Ho", 0.8288, 0.9965, 0.6671], ["Ho", 0.1272, 0.8976, 0.9246], ["O", 0.6474, 0.501, 0.6907], ["O", 0.2424, 0.4282, 0.81], ["Ho", 0.5592, 0.7381, 0.8771], ["O", 0.5151, 0.0343, 0.9588], ["O", 0.7137, 0.6656, 0.7432], ["O", 0.8904, 0.1886, 0.6426], ["O", 0.961, 0.0789, 0.8172], ["O", 0.789, 0.5004, 0.8708], ["O", 0.864, 0.0193, 0.912], ["Ho", 0.0218, 0.2959, 0.8017], ["O", 0.8969, 0.1796, 0.9622], ["O", 0.8467, 0.3951, 0.7023], ["Ho", 0.5775, 0.4278, 0.8563], ["O", 0.3615, 0.6604, 0.6461], ["O", 0.4127, 0.7231, 0.767], ["O", 0.4218, 0.4677, 0.7558], ["O", 0.5087, 0.0034, 0.6471], ["Ho", 0.3753, 0.8364, 0.934], ["Ho", 0.4913, 0.3015, 0.6657], ["O", 0.9169, 0.7317, 0.9125], ["O", 0.2868, 0.9198, 0.7091], ["O", 0.4178, 0.2475, 0.7092], ["O", 0.3068, 0.1398, 0.6443], ["O", 0.5159, 0.8423, 0.8365], ["O", 0.4371, 0.5399, 0.8539], ["O", 0.9506, 0.6777, 0.7027], ["O", 0.4738, 0.4156, 0.9633], ["O", 0.7573, 0.8332, 0.7008], ["O", 0.0615, 0.0032, 0.7109], ["Hf", 0.8983, 0.7996, 0.7229], ["O", 0.8106, 0.0215, 0.7574], ["Ho", 0.1556, 0.9661, 0.6695], ["Ho", 0.7317, 0.1579, 0.7441], ["Ho", 0.3737, 0.8286, 0.6712], ["O", 0.8545, 0.1436, 0.7029], ["O", 0.0756, 0.9521, 0.875], ["O", 0.4632, 0.3293, 0.896], ["Ho", 0.8343, 0.5215, 0.9344], ["Ho", 0.9309, 0.0491, 0.8671], ["Ho", 0.0625, 0.1674, 0.9342], ["O", 0.9518, 0.7608, 0.819], ["O", 0.9695, 0.33, 0.7578], ["O", 0.6115, 0.6355, 0.9107]]}, "structure_after_r2scan": {"lattice_angstrom": [[9.567, 5.524, 0.0], [-9.567, 5.524, 0.0], [0.0, 0.0, 46.367]], "sites_fractional": [["Ga", 0.9954, 0.5017, 0.6086], ["Ga", 0.1682, 0.8286, 0.6067], ["Ga", 0.9961, 0.9947, 0.6054], ["Ga", 0.165, 0.3326, 0.5978], ["Ga", 0.3355, 0.6655, 0.6072], ["Ga", 0.3267, 0.1577, 0.6044], ["Ga", 0.495, 0.4928, 0.6045], ["Ga", 0.6612, 0.8301, 0.6041], ["Ga", 0.4995, 0.9986, 0.6079], ["Ga", 0.6688, 0.3329, 0.6056], ["Ga", 0.8303, 0.6673, 0.6057], ["Ga", 0.8337, 0.1644, 0.6053], ["N", 0.1651, 0.6609, 0.593], ["N", 0.3321, 0.9952, 0.5914], ["N", 0.1621, 0.1635, 0.5909], ["N", 0.3321, 0.4993, 0.5906], ["N", 0.4968, 0.8327, 0.5912], ["N", 0.497, 0.326, 0.5917], ["N", 0.6616, 0.662, 0.5912], ["N", 0.8318, 0.9969, 0.5911], ["N", 0.6672, 0.1653, 0.5924], ["N", 0.8328, 0.5007, 0.5916], ["N", 0.0015, 0.8309, 0.5919], ["N", 0.9986, 0.3366, 0.5919], ["Ga", 0.1664, 0.6657, 0.5504], ["Ga", 0.3335, 0.9984, 0.5496], ["Ga", 0.1661, 0.1645, 0.5483], ["Ga", 0.3351, 0.5025, 0.5484], ["Ga", 0.4993, 0.8339, 0.5496], ["Ga", 0.5001, 0.3323, 0.5495], ["Ga", 0.6667, 0.6665, 0.5493], ["Ga", 0.833, 0.9994, 0.5492], ["Ga", 0.6656, 0.1658, 0.55], ["Ga", 0.8335, 0.5004, 0.5497], ["Ga", 0.0006, 0.8325, 0.5497], ["Ga", 0.9978, 0.3345, 0.5489], ["N", 0.0, 0.5, 0.5353], ["N", 0.1667, 0.8333, 0.5353], ["N", 0.0, 0.0, 0.5353], ["N", 0.1667, 0.3333, 0.5353], ["N", 0.3333, 0.6667, 0.5353], ["N", 0.3333, 0.1667, 0.5353], ["N", 0.5, 0.5, 0.5353], ["N", 0.6667, 0.8333, 0.5353], ["N", 0.5, 0.0, 0.5353], ["N", 0.6667, 0.3333, 0.5353], ["N", 0.8333, 0.6667, 0.5353], ["N", 0.8333, 0.1667, 0.5353], ["Ga", 0.0, 0.5, 0.4931], ["Ga", 0.1667, 0.8333, 0.4931], ["Ga", 0.0, 0.0, 0.4931], ["Ga", 0.1667, 0.3333, 0.4931], ["Ga", 0.3333, 0.6667, 0.4931], ["Ga", 0.3333, 0.1667, 0.4931], ["Ga", 0.5, 0.5, 0.4931], ["Ga", 0.6667, 0.8333, 0.4931], ["Ga", 0.5, 0.0, 0.4931], ["Ga", 0.6667, 0.3333, 0.4931], ["Ga", 0.8333, 0.6667, 0.4931], ["Ga", 0.8333, 0.1667, 0.4931], ["N", 0.1667, 0.6667, 0.4793], ["N", 0.3333, 1.0, 0.4793], ["N", 0.1667, 0.1667, 0.4793], ["N", 0.3333, 0.5, 0.4793], ["N", 0.5, 0.8333, 0.4793], ["N", 0.5, 0.3333, 0.4793], ["N", 0.6667, 0.6667, 0.4793], ["N", 0.8333, 1.0, 0.4793], ["N", 0.6667, 0.1667, 0.4793], ["N", 0.8333, 0.5, 0.4793], ["N", 0.0, 0.8333, 0.4793], ["N", 1.0, 0.3333, 0.4793], ["Ga", 0.1667, 0.6667, 0.4371], ["Ga", 0.3333, 1.0, 0.4371], ["Ga", 0.1667, 0.1667, 0.4371], ["Ga", 0.3333, 0.5, 0.4371], ["Ga", 0.5, 0.8333, 0.4371], ["Ga", 0.5, 0.3333, 0.4371], ["Ga", 0.6667, 0.6667, 0.4371], ["Ga", 0.8333, 1.0, 0.4371], ["Ga", 0.6667, 0.1667, 0.4371], ["Ga", 0.8333, 0.5, 0.4371], ["Ga", 0.0, 0.8333, 0.4371], ["Ga", 1.0, 0.3333, 0.4371], ["N", 0.0, 0.5, 0.4233], ["N", 0.1667, 0.8333, 0.4233], ["N", 0.0, 0.0, 0.4233], ["N", 0.1667, 0.3333, 0.4233], ["N", 0.3333, 0.6667, 0.4233], ["N", 0.3333, 0.1667, 0.4233], ["N", 0.5, 0.5, 0.4233], ["N", 0.6667, 0.8333, 0.4233], ["N", 0.5, 0.0, 0.4233], ["N", 0.6667, 0.3333, 0.4233], ["N", 0.8333, 0.6667, 0.4233], ["N", 0.8333, 0.1667, 0.4233], ["Ga", 0.0, 0.5, 0.3811], ["Ga", 0.1667, 0.8333, 0.3811], ["Ga", 0.0, 0.0, 0.3811], ["Ga", 0.1667, 0.3333, 0.3811], ["Ga", 0.3333, 0.6667, 0.3811], ["Ga", 0.3333, 0.1667, 0.3811], ["Ga", 0.5, 0.5, 0.3811], ["Ga", 0.6667, 0.8333, 0.3811], ["Ga", 0.5, 0.0, 0.3811], ["Ga", 0.6667, 0.3333, 0.3811], ["Ga", 0.8333, 0.6667, 0.3811], ["Ga", 0.8333, 0.1667, 0.3811], ["N", 0.1667, 0.6667, 0.3673], ["N", 0.3333, 1.0, 0.3673], ["N", 0.1667, 0.1667, 0.3673], ["N", 0.3333, 0.5, 0.3673], ["N", 0.5, 0.8333, 0.3673], ["N", 0.5, 0.3333, 0.3673], ["N", 0.6667, 0.6667, 0.3673], ["N", 0.8333, 1.0, 0.3673], ["N", 0.6667, 0.1667, 0.3673], ["N", 0.8333, 0.5, 0.3673], ["N", 0.0, 0.8333, 0.3673], ["N", 1.0, 0.3333, 0.3673], ["H", 0.3333, 1.0, 0.3453], ["H", 0.1667, 0.1667, 0.3453], ["H", 0.3333, 0.5, 0.3453], ["H", 0.5, 0.8333, 0.3453], ["H", 0.6667, 0.6667, 0.3453], ["H", 0.6667, 0.1667, 0.3453], ["H", 0.8333, 0.5, 0.3453], ["H", 0.0, 0.8333, 0.3453], ["H", 1.0, 0.3333, 0.3453], ["Ga", 0.0005, 0.506, 0.0016], ["Ga", 0.1746, 0.8426, 0.9993], ["Ga", 0.9961, 0.9906, 0.9983], ["Ga", 0.1667, 0.3385, 0.9964], ["Ga", 0.3308, 0.6659, 0.9996], ["Ga", 0.3406, 0.1867, 0.9983], ["Ga", 0.5046, 0.5001, 0.0056], ["Ga", 0.6637, 0.8419, 0.9996], ["Ga", 0.5019, 0.0091, 0.9992], ["Ga", 0.6697, 0.3345, 0.9976], ["Ga", 0.8312, 0.6649, 0.0011], ["Ga", 0.8441, 0.1711, 0.9998], ["N", 0.1694, 0.6728, 0.014], ["N", 0.3388, 0.0158, 0.013], ["N", 0.1634, 0.1684, 0.0109], ["N", 0.3346, 0.499, 0.0128], ["N", 0.4946, 0.837, 0.0132], ["N", 0.5093, 0.338, 0.0157], ["N", 0.6655, 0.6738, 0.0141], ["N", 0.8362, 0.0001, 0.014], ["N", 0.6737, 0.1699, 0.0127], ["N", 0.8311, 0.4987, 0.0145], ["N", 0.0022, 0.8309, 0.0136], ["N", 0.0068, 0.3408, 0.0137], ["Ga", 0.1669, 0.6679, 0.0558], ["Ga", 0.3344, 0.0026, 0.0553], ["Ga", 0.1658, 0.1669, 0.0545], ["Ga", 0.3317, 0.4994, 0.056], ["Ga", 0.4992, 0.8342, 0.0555], ["Ga", 0.5016, 0.3322, 0.057], ["Ga", 0.6675, 0.6688, 0.0565], ["Ga", 0.8342, 0.0002, 0.0557], ["Ga", 0.6678, 0.1674, 0.0551], ["Ga", 0.8323, 0.499, 0.056], ["Ga", 0.0009, 0.8335, 0.0556], ["Ga", 0.0012, 0.3342, 0.0556], ["N", 0.0, 0.5, 0.0698], ["N", 0.1667, 0.8333, 0.0698], ["N", 0.0, 0.0, 0.0698], ["N", 0.1667, 0.3333, 0.0698], ["N", 0.3333, 0.6667, 0.0698], ["N", 0.3333, 0.1667, 0.0698], ["N", 0.5, 0.5, 0.0698], ["N", 0.6667, 0.8333, 0.0698], ["N", 0.5, 0.0, 0.0698], ["N", 0.6667, 0.3333, 0.0698], ["N", 0.8333, 0.6667, 0.0698], ["N", 0.8333, 0.1667, 0.0698], ["Ga", 0.0, 0.5, 0.112], ["Ga", 0.1667, 0.8333, 0.112], ["Ga", 0.0, 0.0, 0.112], ["Ga", 0.1667, 0.3333, 0.112], ["Ga", 0.3333, 0.6667, 0.112], ["Ga", 0.3333, 0.1667, 0.112], ["Ga", 0.5, 0.5, 0.112], ["Ga", 0.6667, 0.8333, 0.112], ["Ga", 0.5, 0.0, 0.112], ["Ga", 0.6667, 0.3333, 0.112], ["Ga", 0.8333, 0.6667, 0.112], ["Ga", 0.8333, 0.1667, 0.112], ["N", 0.1667, 0.6667, 0.1258], ["N", 0.3333, 1.0, 0.1258], ["N", 0.1667, 0.1667, 0.1258], ["N", 0.3333, 0.5, 0.1258], ["N", 0.5, 0.8333, 0.1258], ["N", 0.5, 0.3333, 0.1258], ["N", 0.6667, 0.6667, 0.1258], ["N", 0.8333, 1.0, 0.1258], ["N", 0.6667, 0.1667, 0.1258], ["N", 0.8333, 0.5, 0.1258], ["N", 0.0, 0.8333, 0.1258], ["N", 1.0, 0.3333, 0.1258], ["Ga", 0.1667, 0.6667, 0.168], ["Ga", 0.3333, 1.0, 0.168], ["Ga", 0.1667, 0.1667, 0.168], ["Ga", 0.3333, 0.5, 0.168], ["Ga", 0.5, 0.8333, 0.168], ["Ga", 0.5, 0.3333, 0.168], ["Ga", 0.6667, 0.6667, 0.168], ["Ga", 0.8333, 1.0, 0.168], ["Ga", 0.6667, 0.1667, 0.168], ["Ga", 0.8333, 0.5, 0.168], ["Ga", 0.0, 0.8333, 0.168], ["Ga", 1.0, 0.3333, 0.168], ["N", 0.0, 0.5, 0.1818], ["N", 0.1667, 0.8333, 0.1818], ["N", 0.0, 0.0, 0.1818], ["N", 0.1667, 0.3333, 0.1818], ["N", 0.3333, 0.6667, 0.1818], ["N", 0.3333, 0.1667, 0.1818], ["N", 0.5, 0.5, 0.1818], ["N", 0.6667, 0.8333, 0.1818], ["N", 0.5, 0.0, 0.1818], ["N", 0.6667, 0.3333, 0.1818], ["N", 0.8333, 0.6667, 0.1818], ["N", 0.8333, 0.1667, 0.1818], ["Ga", 0.0, 0.5, 0.2241], ["Ga", 0.1667, 0.8333, 0.2241], ["Ga", 0.0, 0.0, 0.2241], ["Ga", 0.1667, 0.3333, 0.2241], ["Ga", 0.3333, 0.6667, 0.2241], ["Ga", 0.3333, 0.1667, 0.2241], ["Ga", 0.5, 0.5, 0.2241], ["Ga", 0.6667, 0.8333, 0.2241], ["Ga", 0.5, 0.0, 0.2241], ["Ga", 0.6667, 0.3333, 0.2241], ["Ga", 0.8333, 0.6667, 0.2241], ["Ga", 0.8333, 0.1667, 0.2241], ["N", 0.1667, 0.6667, 0.2379], ["N", 0.3333, 1.0, 0.2379], ["N", 0.1667, 0.1667, 0.2379], ["N", 0.3333, 0.5, 0.2379], ["N", 0.5, 0.8333, 0.2379], ["N", 0.5, 0.3333, 0.2379], ["N", 0.6667, 0.6667, 0.2379], ["N", 0.8333, 1.0, 0.2379], ["N", 0.6667, 0.1667, 0.2379], ["N", 0.8333, 0.5, 0.2379], ["N", 0.0, 0.8333, 0.2379], ["N", 1.0, 0.3333, 0.2379], ["H", 0.3333, 1.0, 0.2599], ["H", 0.1667, 0.1667, 0.2599], ["H", 0.3333, 0.5, 0.2599], ["H", 0.5, 0.8333, 0.2599], ["H", 0.6667, 0.6667, 0.2599], ["H", 0.6667, 0.1667, 0.2599], ["H", 0.8333, 0.5, 0.2599], ["H", 0.0, 0.8333, 0.2599], ["H", 1.0, 0.3333, 0.2599], ["O", 0.7446, 0.7907, 0.8644], ["O", 0.5001, 0.1791, 0.8464], ["Ho", 0.5204, 0.0089, 0.8707], ["O", 0.5112, 0.9448, 0.7328], ["Ho", 0.7016, 0.0558, 0.9346], ["O", 0.2148, 0.8709, 0.9609], ["Ho", 0.2585, 0.0779, 0.737], ["Ho", 0.3271, 0.3112, 0.7904], ["Ho", 0.4398, 0.0962, 0.8011], ["O", 0.4618, 0.4653, 0.6433], ["O", 0.6419, 0.1767, 0.9032], ["Hf", 0.8112, 0.5231, 0.6707], ["O", 0.9869, 0.3711, 0.8415], ["O", 0.6599, 0.8286, 0.6435], ["O", 0.1832, 0.8241, 0.6467], ["Ho", 0.5959, 0.795, 0.743], ["Ho", 0.6956, 0.9652, 0.8103], ["O", 0.1372, 0.1477, 0.7662], ["O", 0.7868, 0.6332, 0.9632], ["Ho", 0.4367, 0.6302, 0.809], ["O", 0.5324, 0.8765, 0.9041], ["Ho", 0.9271, 0.4962, 0.7396], ["O", 0.4402, 0.2208, 0.7663], ["O", 0.9504, 0.4013, 0.9073], ["O", 0.98, 0.9499, 0.9584], ["O", 0.1135, 0.2092, 0.8766], ["Ho", 0.4619, 0.1752, 0.9311], ["O", 0.9958, 0.9848, 0.645], ["O", 0.6732, 0.3504, 0.6456], ["O", 0.5403, 0.4749, 0.8088], ["Ho", 0.7507, 0.638, 0.7883], ["O", 0.9902, 0.5135, 0.9621], ["O", 0.9634, 0.4913, 0.6487], ["O", 0.3064, 0.6403, 0.96], ["Ho", 0.2677, 0.5162, 0.7308], ["O", 0.2674, 0.5047, 0.9032], ["O", 0.1518, 0.6285, 0.7367], ["O", 0.9489, 0.8275, 0.762], ["O", 0.7426, 0.0883, 0.8542], ["Hf", 0.3101, 0.8216, 0.7455], ["O", 0.819, 0.6663, 0.645], ["O", 0.341, 0.9855, 0.8992], ["O", 0.6547, 0.8605, 0.9605], ["O", 0.4246, 0.6808, 0.7053], ["O", 0.2571, 0.123, 0.8207], ["Ho", 0.0522, 0.9598, 0.7999], ["Ho", 0.7686, 0.7815, 0.9353], ["O", 0.1634, 0.693, 0.9155], ["Ho", 0.1862, 0.4136, 0.8613], ["O", 0.1056, 0.3402, 0.7073], ["Ho", 0.5615, 0.417, 0.7359], ["Ho", 0.9859, 0.1475, 0.7337], ["O", 0.7506, 0.4647, 0.7633], ["O", 0.6295, 0.0979, 0.79], ["O", 0.2118, 0.1075, 0.9217], ["Ho", 0.8121, 0.3117, 0.8707], ["Ho", 0.547, 0.6495, 0.6706], ["O", 0.6611, 0.3257, 0.9575], ["Ho", 0.8855, 0.7111, 0.864], ["Hf", 0.1264, 0.5113, 0.9321], ["O", 0.6402, 0.7622, 0.7918], ["Ho", 0.9408, 0.3181, 0.6779], ["O", 0.1703, 0.3568, 0.9552], ["Ho", 0.2558, 0.1131, 0.8734], ["Ho", 0.3836, 0.4245, 0.9281], ["O", 0.2683, 0.9331, 0.7733], ["Ho", 0.8257, 0.9832, 0.6684], ["Ho", 0.1121, 0.8739, 0.9224], ["O", 0.626, 0.4967, 0.6904], ["O", 0.2169, 0.4131, 0.8094], ["Ho", 0.5336, 0.7089, 0.8795], ["O", 0.5083, 0.0258, 0.9586], ["O", 0.6861, 0.6524, 0.7435], ["O", 0.8709, 0.1707, 0.6437], ["O", 0.931, 0.06, 0.8165], ["O", 0.7568, 0.4763, 0.8655], ["O", 0.8493, 0.0048, 0.9117], ["Ho", 0.9965, 0.2783, 0.8024], ["O", 0.8806, 0.1692, 0.9613], ["O", 0.81, 0.3741, 0.7036], ["Ho", 0.5453, 0.3986, 0.8539], ["O", 0.3587, 0.6653, 0.6463], ["O", 0.3854, 0.7069, 0.7672], ["O", 0.3937, 0.4483, 0.7529], ["O", 0.4933, 0.9954, 0.647], ["Ho", 0.3655, 0.8265, 0.9358], ["Ho", 0.4775, 0.3018, 0.6654], ["O", 0.8993, 0.7055, 0.9116], ["O", 0.2594, 0.9069, 0.7097], ["O", 0.3968, 0.2314, 0.708], ["O", 0.2989, 0.1387, 0.6437], ["O", 0.4954, 0.8221, 0.8376], ["O", 0.4168, 0.5228, 0.8532], ["O", 0.9231, 0.6565, 0.7054], ["O", 0.3914, 0.2883, 0.9631], ["O", 0.7276, 0.817, 0.7011], ["O", 0.0301, 0.9915, 0.7091], ["Hf", 0.8713, 0.7852, 0.7229], ["O", 0.778, 0.0044, 0.7575], ["Ho", 0.1506, 0.9711, 0.6698], ["Ho", 0.7001, 0.1376, 0.7434], ["Ho", 0.3573, 0.8265, 0.6715], ["O", 0.8241, 0.1236, 0.7035], ["O", 0.0516, 0.9276, 0.8726], ["O", 0.4395, 0.3132, 0.8956], ["Ho", 0.828, 0.4999, 0.9344], ["Ho", 0.9041, 0.0225, 0.8665], ["Ho", 0.0424, 0.142, 0.9349], ["O", 0.9244, 0.7526, 0.8184], ["O", 0.9339, 0.307, 0.7592], ["O", 0.5718, 0.613, 0.917]]}, "definitions": "The barrier for holes is the channel's valence edge less the insulator's, and that for electrons is the insulator's conduction edge less the channel's. By our own rule, the glass's valence edge passes over one filled level for every 20 anions, which in oxides usually puts it 0.2 to 0.7 eV under the highest, and with nitrogen can put it further. Its conduction edge passes over up to as many empty levels that are spread over fewer than ten atoms.", "run_times": ["r²SCAN and HSE06 on the channel's crystal in our DFT code (4 atoms): 11 s on 16 vCPUs (Intel Xeon).", "melt, quench and vibrations of the glass with PET-MAD, 6 runs (97 atoms): 1,953 to 2,037 s each on 4 vCPUs (AMD EPYC).", "r²SCAN relaxation of the glass in our DFT code, 6 runs (97 atoms): 180 to 1,011 s each on 16 vCPUs (Intel Xeon).", "levels of the glass in our DFT code, once with HSE06 and twice with dielectric-dependent PBE0, 6 runs (97 atoms): 402 to 570 s each on 16 vCPUs (Intel Xeon).", "melt and quench of the insulator on the channel with PET-MAD, 10 runs (279 atoms): 588 to 1,548 s each on 16 vCPUs (AMD EPYC, Intel Xeon).", "r²SCAN relaxation of the stack in our DFT code, 10 runs (369 atoms): 468 to 1,016 s each on 16 vCPUs (Intel Xeon)."]}